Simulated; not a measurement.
{"formula": "Ba2Pb(AsO4)2", "space_group": "R-3m", "property": "refractive index and optical absorption", "method": {"name": "r²SCAN with spin–orbit coupling, by independent particles, with the shift that would give HSE06's gap without the coupling, and without excitons, local fields or phonons", "program": "dft", "known_error": "In our tests it missed 15 measured gaps of compounds of Tl, Pb or Bi by 0.4 eV on average, mostly too low, and eight refractive indices were 4% too high."}, "notes": ["Each transition is smeared by 0.1 eV, which limits how well an onset is placed.", "The remaining notes are on the crystal's structure and ground state.", "The gap in r²SCAN is typically 20 to 30% too narrow, by our tests.", "With spin–orbit coupling a gap in r²SCAN is usually too narrow, so it needn't be nearer the real one than the gap without."], "structure": {"cell": {"a": 5.744, "c": 21.023}, "sites": [["Ba", "6c", 0, 0, 0.2051], ["Pb", "3a", 0, 0, 0], ["As", "6c", 0, 0, 0.4037], ["O", "6c", 0, 0, 0.3243], ["O", "18h", 0.1608, 0.8392, 0.5687]], "relaxed_in": "r²SCAN", "starting_structure": "a calculated one, made by putting other elements into a structure from the Materials Project or the Crystallography Open Database and relaxing it with the learned potential PET-OMat"}, "values": {"refractive_index_at_long_wavelengths": 1.92, "electronic_permittivity": 3.69, "refractive_index_at_589_nm": 1.96, "refractive_index_at_589_nm_by_polarisation": {"across c": 1.95, "along c": 1.98}, "birefringence_at_long_wavelengths": 0.033, "birefringence_at_589_nm": 0.034, "abbe_number": 34, "onset_of_direct_absorption_at_1_per_μm_eV": 5.11, "onset_above_band_gap_eV": 0.22, "onset_of_direct_absorption_at_10_per_μm_eV": 5.11, "direct_absorption_at_589_nm_per_μm": 0, "efficiency_of_an_ideal_solar_cell_0.5_μm_thick_by_direct_absorption_percent": 0.0}, "ground_state": {"method": "r²SCAN", "program": "dft", "energy_above_hull_meV_per_atom": 11, "magnetic_order": "none"}, "notes_on_the_results": {"notes": ["Every transition is moved up by 0.88 eV, which without the coupling would make the least direct gap 5.56 eV, as in HSE06. The coupling narrows r²SCAN's least direct gap by 0.45 eV, to 4.23 eV, which the shift makes 5.11 eV. It narrows r²SCAN's band gap by 0.45 eV, and the same change turns the 5.34 eV in HSE06 into 4.89 eV.", "All polarisations reach 1 per μm together, at 5.11 eV.", "Up to 12 eV, the mean ε₂, smoothed by 0.1 eV, has 5 peaks, of which the lowest in energy and the most prominent are 1.9 at 5.2 eV, 3.1 at 5.9 eV, 4.0 at 7.6 eV and 4.2 at 11.5 eV.", "Without the coupling, by the same functional and shift, absorption would reach 1 per μm at 5.56 eV, which is 0.22 eV above its band gap of 5.34 eV; the spread between polarisations would be 0.09 eV; the index at 589 nm would be 1.94; the Abbe number would be 38.3; a film's efficiency would be 0.0%."]}, "run_times": {"this_property": ["r²SCAN single point, 2 runs (13 atoms): 9 s (4×4×4 k-mesh) and 13 s (196 k-points) on 4 vCPUs (Intel Xeon).", "HSE06 single point with band energies (13 atoms, 25 k-points, bands at 5 k-points): 14 s on 16 vCPUs (Intel Xeon).", "r²SCAN+SOC single point with band energies (13 atoms, 4×4×4 k-mesh, with a search for the band edges over many further k-points): 10 s on 16 vCPUs (Intel Xeon).", "r²SCAN+SOC single point with independent-particle optics (13 atoms, 108 k-points, 6,912-point k-mesh for the optics, 216 bands): 19 min on 16 vCPUs (Intel Xeon).", "r²SCAN single point with independent-particle optics (13 atoms, 108 k-points, 6,912-point k-mesh for the optics, 108 bands): 86 s on 16 vCPUs (Intel Xeon).", "r²SCAN single point with independent-particle optics (13 atoms, 108 k-points, 108 bands, k·p interpolation between the k-points): 47 s on 4 vCPUs (Intel Xeon).", "Together these used 5.6 vCPU-hours."]}}